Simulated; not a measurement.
{"formula": "AgAu3S2", "space_group": "R-3m", "property": "Seebeck coefficient against doping and temperature", "of": {"carriers": "electrons"}, "method": {"name": "Boltzmann equation at a constant relaxation time, on r²SCAN's bands with spin–orbit coupling and without rVV10", "program": "The DFT code and BoltzTraP2 26.3.1", "known_error": "In our only tests with gaps over 1 eV in r²SCAN, on three oxides and TiCoSb, whose gaps reach 2.2 eV, it fell short of all 14 measured coefficients, typically by a third."}, "notes": ["BoltzTraP2 interpolated the bands from 154 k-points that symmetry leaves distinct, and misses further points near the edges by about 2 meV.", "Each mass is that of one parabolic band with as many electrons and the same conductivity or Seebeck coefficient.", "The values without an axis are for grains of all orientations side by side.", "While one sign of carrier conducts, the coefficient depends on how the relaxation time changes with energy, and not on its length. The second set of values has scattering in proportion to the density of states, which in doped crystals missed measurements by more, nearly always falling short, and sometimes had the wrong sign.", "Doping only moves the Fermi level in the static crystal's bands, which is crude at 10²¹ per cm³. Phonon drag and polarons are left out, and whether the crystal can be so doped or so heated isn't calculated.", "The remaining notes are on the crystal's structure and ground state.", "r²SCAN+rVV10 puts Cu's and Ag's filled d levels too high, so such a compound's gap is typically 0.6 to 1.1 eV too narrow, and can close.", "With spin–orbit coupling a gap in r²SCAN+rVV10 is usually too narrow, so it needn't be nearer the real one than the gap without."], "caution": "Some of these results are doubtful; see the notes after them.", "values": {"net_doping_per_cm3": [1e+18, 1e+19, 1e+20, 1e+21], "seebeck_coefficient_microvolt_per_K": {"300 K": [-385, -211, -95, -57], "600 K": [-536, -344, -186, -101], "900 K": [-637, -441, -264, -135]}, "seebeck_coefficient_with_scattering_by_density_of_states_microvolt_per_K": {"300 K": [-282, -110, -49, -26], "600 K": [-413, -224, -88, -34], "900 K": [-498, -304, -137, -51]}, "seebeck_coefficient_by_axis_microvolt_per_K": {"a": {"300 K": [-379, -206, -93, -60], "600 K": [-533, -342, -186, -106], "900 K": [-640, -444, -268, -141]}, "c": {"300 K": [-398, -224, -98, -50], "600 K": [-542, -349, -184, -89], "900 K": [-631, -435, -254, -120]}}, "conductivity_over_relaxation_time_1e18_per_ohm_m_s": {"300 K": [0.068, 0.63, 5.1, 47], "600 K": [0.055, 0.54, 4.9, 46], "900 K": [0.05, 0.5, 4.8, 45]}, "conductivity_over_relaxation_time_by_axis_1e18_per_ohm_m_s": {"a": {"300 K": [0.073, 0.67, 5.1, 49], "600 K": [0.057, 0.55, 5.0, 49], "900 K": [0.051, 0.51, 4.9, 48]}, "c": {"300 K": [0.058, 0.56, 5.0, 42], "600 K": [0.051, 0.51, 4.8, 41], "900 K": [0.047, 0.47, 4.5, 38]}}, "undoped_seebeck_coefficient_microvolt_per_K": {"900 K": -576}, "undoped_seebeck_coefficient_with_scattering_by_density_of_states_microvolt_per_K": {"900 K": -774}, "undoped_seebeck_coefficient_by_axis_microvolt_per_K": {"a": {"900 K": -486}, "c": {"900 K": -811}}, "undoped_conductivity_over_relaxation_time_1e18_per_ohm_m_s": {"900 K": 0.00035}, "undoped_conductivity_over_relaxation_time_by_axis_1e18_per_ohm_m_s": {"a": {"900 K": 0.00038}, "c": {"900 K": 0.00029}}, "undoped_carriers_of_each_sign_per_cm3": {"900 K": 5500000000000000.0}, "fermi_level_above_the_conduction_band_bottom_eV": {"300 K": [-0.04, 0.03, 0.14, 0.37], "600 K": [-0.17, -0.04, 0.11, 0.36], "900 K": [-0.32, -0.14, 0.05, 0.33]}, "conductivity_mass_in_electron_masses": {"300 K": [0.41, 0.45, 0.55, 0.6], "600 K": [0.51, 0.52, 0.57, 0.61], "900 K": [0.57, 0.57, 0.59, 0.63]}, "seebeck_mass_in_electron_masses": {"300 K": [0.43, 0.49, 0.73, 1.9], "600 K": [0.69, 0.72, 0.91, 1.8], "900 K": [1.0, 1.0, 1.2, 1.8]}, "highest_power_factor_over_relaxation_time_1e10_W_per_m_K2_s": {"300 K": 15, "600 K": 47, "900 K": 82}, "doping_at_that_power_factor_per_cm3": {"300 K": 9e+20, "600 K": 1e+21, "900 K": 1e+21}, "seebeck_coefficient_at_that_power_factor_microvolt_per_K": {"300 K": -60, "600 K": -101, "900 K": -135}, "with_a_coefficient_of_at_least_100_microvolt_per_K": {"highest_power_factor_over_relaxation_time_1e10_W_per_m_K2_s": {"300 K": 4.6}, "doping_at_that_power_factor_per_cm3": {"300 K": 9e+19}, "seebeck_coefficient_at_that_power_factor_microvolt_per_K": {"300 K": -102}}, "gap_of_these_bands_eV": 1.58}, "structure": {"cell": {"a": 6.432, "c": 11.387}, "sites": [["Ag", "3a", 0, 0, 0], ["Au", "9e", 0.5, 0, 0], ["S", "6c", 0, 0, 0.2143]], "relaxed_in": "r²SCAN+rVV10", "starting_structure": "a calculated one, made by putting other elements into a structure from the Materials Project or the Crystallography Open Database and relaxing it with the learned potential PET-OMat"}, "ground_state": {"method": "r²SCAN+rVV10", "program": "dft", "energy_above_hull_meV_per_atom": 34, "magnetic_order": "none"}, "notes_on_the_results": {"notes": ["The bands have a gap of 1.58 eV, against a gap of 1.89 eV without spin–orbit coupling.", "Within 0.3 eV of their bottom, the conduction bands have minima at Γ (one valley), at a point near k = (0, 0.4, 1.14) (6 valleys, 0.28 eV higher) and at Γ (one valley, 0.28 eV higher). Here k is in the reciprocal axes of the conventional cell. Valleys with a barrier of under 15 meV between them count as one.", "The undoped values hang on the gap, and the coefficient above all on the assumption that electrons and holes have the same relaxation time. At 900 K they hold only for a perfect crystal, since a real one's defects can outnumber so few carriers. At 900 K the coefficient can be tens of μV/K off, since the sums count no state over 18 kT from the Fermi level. At 300 and 600 K the gap is too wide for the sums to give them.", "The highest power factor is sought among the dopings of 10¹⁷ to 10²¹ per cm³ that give the coefficient the carriers' own sign, and leave the Fermi level within 0.5 eV of the gap. At 600 and 900 K it is still rising at one of those limits. At 300 K its coefficient is under 100 μV/K in size, so the carriers' own conduction of heat would leave a poor thermoelectric.", "The remaining notes are on the crystal's structure and ground state.", "The crystal's relaxation moved far from the starting structure."]}, "run_times": {"this_property": ["r²SCAN single point, 2 runs (6 atoms): 6 s (72 k-points) and 8 s (7×7×7 k-mesh) on 4 vCPUs (AMD EPYC).", "r²SCAN single point with band energies, 5 runs (6 atoms, 72 k-points): from 7 s (bands at 31 k-points) to 10 s (bands at 43 k-points) on 4 vCPUs (AMD EPYC), summing to 42 s.", "r²SCAN+SOC single point with band energies, 2 runs (6 atoms, 72 k-points): 9 s (bands at 44 k-points) and 15 s (bands at 120 k-points) on 16 vCPUs (Intel Xeon).", "r²SCAN+SOC single point with band energies (6 atoms, 72 k-points, bands at 18 k-points): 13 s on 4 vCPUs (Intel Xeon).", "BoltzTraP2, band interpolation and Boltzmann transport (6 atoms, 6 bands, 154 irreducible k-points): 4 s on 4 vCPUs (Intel Xeon).", "BoltzTraP2, band interpolation and search for valleys (6 atoms, 6 bands, 154 irreducible k-points): 2 s on 4 vCPUs (Intel Xeon).", "Together these used 11 vCPU-minutes."]}}